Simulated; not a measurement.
{"formula": "MnGaBr2F", "space_group": "P4/mmm", "property": "effective masses", "method": {"name": "r²SCAN+U without spin–orbit coupling or phonons, as the bare bands' conductivity masses, averaged over each edge's carriers at 300 K", "program": "The DFT code and BoltzTraP2 26.3.1", "known_error": "We have no test on magnets, whose masses depend strongly on the functional and the U."}, "notes": ["A carrier's mass is the harmonic mean over directions.", "The distance to the next band is the least at one k-point, among the states within 0.1 eV of the edge.", "The moments are held in their order, which a real crystal may have lost at 300 K. Another order, even of nearly the same energy, can halve or double a heavy mass.", "These masses can depend strongly on the U, and with the same U two codes differed by a quarter in one of our tests. Real carriers in such a crystal may hop as small polarons, which are left out.", "The remaining notes are on the crystal's structure and ground state.", "In our tests on five chlorides and bromides, the gap in r²SCAN with a U was up to 1.5 eV too narrow. We have tested no fluoride, whose gap may be several eV too narrow.", "r²SCAN+U can choose the wrong magnetic order, or give one to a crystal that really has none."], "values": {"electron_mass_mₑ": 0.31, "electron_masses_by_direction_mₑ": {"in the ab plane": 0.34, "along c": 0.26}, "electron_density_of_states_mass_mₑ": 0.3, "effective_density_of_conduction_states_at_300_K_per_cm3": 4.1e+18, "distance_to_the_next_conduction_band_of_its_spin_eV": 1.18, "hole_mass_mₑ": 0.59, "hole_masses_by_direction_mₑ": {"in the ab plane": 0.63, "along c": 0.53}, "hole_density_of_states_mass_mₑ": 0.55, "effective_density_of_valence_states_at_300_K_per_cm3": 1e+19, "distance_to_the_next_valence_band_of_its_spin_eV": 0.38}, "structure": {"cell": {"a": 5.437, "c": 3.992}, "sites": [["Mn", "1a", 0, 0, 0], ["Ga", "1d", 0.5, 0.5, 0.5], ["Br", "2f", 0, 0.5, 0], ["F", "1b", 0, 0, 0.5]], "relaxed_in": "r²SCAN+U (U = 1.7 eV on Mn)", "starting_structure": "a calculated one from the Alexandria database"}, "ground_state": {"method": "r²SCAN+U", "program": "dft", "energy_above_hull_meV_per_atom": 128, "magnetic_order": "antiferromagnetic"}, "notes_on_the_results": {"notes": ["The magnetic cell is twice as large as the crystal's primitive cell. That folds the bands, so the next band can be the same one, brought from another wavevector."]}, "run_times": {"this_property": ["r²SCAN+U single point with band energies, 6 runs (10 atoms, 192 k-points, spin-polarised): from 9 s (bands at 135 k-points) to 39 s (bands at 320 k-points) on 16 vCPUs, summing to 1.7 min.", "BoltzTraP2, band interpolation and Boltzmann transport (10 atoms, 8 bands, 305 irreducible k-points): 9 s on 4 vCPUs (AMD EPYC).", "Together these used 27 vCPU-minutes."]}}